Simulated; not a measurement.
{"series": "A free film of rock salt (Fm-3m) ZnO with (100) faces, 8 layers of cations thick, in a 2×2 cell, at its crystal's own lattice, with both faces ended alike", "what_changes": "the ending", "about": "These values are gathered from the members' own records, and the series may have further members that aren't given here. A pair of members is compared in the methods that have both. The methods disagree on it if two put it in opposite orders, each by more than any stated margin, and it's otherwise too close to tell if one is within that margin. Signs are counted likewise. A percentage is null where the mean size is within the margin. Agreement between methods doesn't show that they're right.", "quantities": [{"quantity": "the mean surface energy of its two faces, against free H2O at 0 K, in J/m²", "methods_and_checks": ["Single points, in VASP unless another code is named, on r²SCAN+rVV10 structures that the learned potential PET-MAD searched, at 0 K with static nuclei. One-shot HSE06 is HSE06's energy and levels on r²SCAN+rVV10's orbitals, without self-consistency. r²SCAN+rVV10's adsorption energies of water, with no vibrations, against 10 heats measured on oxides' powders: 39% off on average (our mark is 25%), and 10 are too large in size; the changes between them are 59% off (mark 50%), and 26 of 33 go the right way. This missed our marks. r²SCAN+rVV10's adsorption energies of water and ammonia, with no vibrations, against 6 from thermal desorption off single faces of TiO2 and MgO: 24% off on average (our mark is 25%), and 5 are too large in size; the changes between them are 40% off (mark 50%), and 6 of 6 go the right way. This met our marks. r²SCAN+rVV10's surface energies with water, against 7 measured on powders: 62% off on average (our mark is 25%), and 0 are too large in size; the changes between them are 92% off (mark 50%), and 13 of 17 go the right way. This missed our marks. A search with twice the effort, from another seed, found a lower form, by over 0.02 J/m², in 3 of 34 films with an ending or moved ions that keep their phase. The largest gain was 0.09 J/m², or 8% of their mean surface energy. The records give the forms so found, but a film with no such start may have missed as much."], "members": [{"member": "2 × (H2O taken up) on each face", "r²SCAN+rVV10": 0.383, "r²SCAN": 0.235, "PBEsol": 0.124, "LDA": 0.046, "one-shot HSE06": 0.234}, {"member": "4 × (H2O taken up) on each face", "r²SCAN+rVV10": -0.553, "r²SCAN": -0.56, "PBEsol": -0.645, "LDA": -1.129, "one-shot HSE06": -0.387}], "agreement": {"margin": 0.02, "all methods": {"on_each_member's_sign": {"agree": 2, "disagree": 0}, "on_each_pair's_order": {"agree": 1, "disagree": 0}}, "r²SCAN against r²SCAN+rVV10": {"on_each_member's_sign": {"agree": 2, "disagree": 0}, "on_each_pair's_order": {"agree": 1, "disagree": 0}, "mean_difference": -0.0775, "mean_absolute_difference_as_percent_of_the_mean_size": 16.6, "mean_absolute_difference_in_changes_between_members_as_percent_of_their_mean_size": 15.1}, "PBEsol against r²SCAN+rVV10": {"on_each_member's_sign": {"agree": 2, "disagree": 0}, "on_each_pair's_order": {"agree": 1, "disagree": 0}, "mean_difference": -0.175, "mean_absolute_difference_as_percent_of_the_mean_size": 37.5, "mean_absolute_difference_in_changes_between_members_as_percent_of_their_mean_size": 17.8}, "LDA against r²SCAN+rVV10": {"on_each_member's_sign": {"agree": 2, "disagree": 0}, "on_each_pair's_order": {"agree": 1, "disagree": 0}, "mean_difference": -0.457, "mean_absolute_difference_as_percent_of_the_mean_size": 97.5, "mean_absolute_difference_in_changes_between_members_as_percent_of_their_mean_size": 25.5}, "one-shot HSE06 against r²SCAN+rVV10": {"on_each_member's_sign": {"agree": 2, "disagree": 0}, "on_each_pair's_order": {"agree": 1, "disagree": 0}, "mean_difference": 0.0085, "mean_absolute_difference_as_percent_of_the_mean_size": 33.7, "mean_absolute_difference_in_changes_between_members_as_percent_of_their_mean_size": 33.7}}}, {"quantity": "the film's energy over the compound's usual crystal, against free H2O at 0 K, in meV per cation", "methods_and_checks": ["Single points, in VASP unless another code is named, on r²SCAN+rVV10 structures that the learned potential PET-MAD searched, at 0 K with static nuclei. One-shot HSE06 is HSE06's energy and levels on r²SCAN+rVV10's orbitals, without self-consistency. r²SCAN+rVV10's adsorption energies of water, with no vibrations, against 10 heats measured on oxides' powders: 39% off on average (our mark is 25%), and 10 are too large in size; the changes between them are 59% off (mark 50%), and 26 of 33 go the right way. This missed our marks. r²SCAN+rVV10's adsorption energies of water and ammonia, with no vibrations, against 6 from thermal desorption off single faces of TiO2 and MgO: 24% off on average (our mark is 25%), and 5 are too large in size; the changes between them are 40% off (mark 50%), and 6 of 6 go the right way. This met our marks. r²SCAN+rVV10's surface energies with water, against 7 measured on powders: 62% off on average (our mark is 25%), and 0 are too large in size; the changes between them are 92% off (mark 50%), and 13 of 17 go the right way. This missed our marks. A search with twice the effort, from another seed, found a lower form, by over 0.02 J/m², in 3 of 34 films with an ending or moved ions that keep their phase. The largest gain was 0.09 J/m², or 8% of their mean surface energy. The records give the forms so found, but a film with no such start may have missed as much."], "members": [{"member": "2 × (H2O taken up) on each face", "r²SCAN+rVV10": 202.2, "r²SCAN": 236.6, "PBEsol": 244.1, "LDA": 223.1, "one-shot HSE06": 289.7}, {"member": "4 × (H2O taken up) on each face", "r²SCAN+rVV10": 69.6, "r²SCAN": 124.1, "PBEsol": 135.2, "LDA": 56.8, "one-shot HSE06": 201.9}], "agreement": {"margin": 3.0, "all methods": {"on_each_member's_sign": {"agree": 2, "disagree": 0}, "on_each_pair's_order": {"agree": 1, "disagree": 0}}, "r²SCAN against r²SCAN+rVV10": {"on_each_member's_sign": {"agree": 2, "disagree": 0}, "on_each_pair's_order": {"agree": 1, "disagree": 0}, "mean_difference": 44.5, "mean_absolute_difference_as_percent_of_the_mean_size": 32.7, "mean_absolute_difference_in_changes_between_members_as_percent_of_their_mean_size": 15.2}, "PBEsol against r²SCAN+rVV10": {"on_each_member's_sign": {"agree": 2, "disagree": 0}, "on_each_pair's_order": {"agree": 1, "disagree": 0}, "mean_difference": 53.8, "mean_absolute_difference_as_percent_of_the_mean_size": 39.6, "mean_absolute_difference_in_changes_between_members_as_percent_of_their_mean_size": 17.9}, "LDA against r²SCAN+rVV10": {"on_each_member's_sign": {"agree": 2, "disagree": 0}, "on_each_pair's_order": {"agree": 1, "disagree": 0}, "mean_difference": 4.05, "mean_absolute_difference_as_percent_of_the_mean_size": 12.4, "mean_absolute_difference_in_changes_between_members_as_percent_of_their_mean_size": 25.4}, "one-shot HSE06 against r²SCAN+rVV10": {"on_each_member's_sign": {"agree": 2, "disagree": 0}, "on_each_pair's_order": {"agree": 1, "disagree": 0}, "mean_difference": 110.0, "mean_absolute_difference_as_percent_of_the_mean_size": 80.9, "mean_absolute_difference_in_changes_between_members_as_percent_of_their_mean_size": 33.8}}}, {"quantity": "the film's gap, in eV", "methods_and_checks": ["Single points, in VASP unless another code is named, on r²SCAN+rVV10 structures that the learned potential PET-MAD searched, at 0 K with static nuclei. One-shot HSE06 is HSE06's energy and levels on r²SCAN+rVV10's orbitals, without self-consistency. The crystals' ionisation energies in HSE06, one-shot or self-consistent, against 9 from photoemission on oxides and GaN: 7% off on average (our mark is 10%), and 3 are too large in size; the changes between them are 71% off (mark 50%), and 24 of 27 go the right way. This missed our marks. A search with twice the effort, from another seed, found a lower form, by over 0.02 J/m², in 3 of 34 films with an ending or moved ions that keep their phase. The largest gain was 0.09 J/m², or 8% of their mean surface energy. The records give the forms so found, but a film with no such start may have missed as much. With hydrogen on the faces, the levels depend on which of several nearly tied arrangements is lowest. In 33 of our first 94 watered films with several forms, those within 0.1 eV of each other differed by over 0.5 eV in the vacuum's step, and by up to 1.9 eV, or 30% of an ionisation energy. One-shot gaps are wider than self-consistent ones by 10% in TiO2, 32% in CeO2, and within 5% of them in our other compounds that had both."], "members": [{"member": "2 × (H2O taken up) on each face", "r²SCAN+rVV10": 1.65, "one-shot HSE06": 2.87}, {"member": "4 × (H2O taken up) on each face", "r²SCAN+rVV10": 1.74, "one-shot HSE06": 2.95}, {"member": "2 × (HF taken up) on each face", "r²SCAN+rVV10": 1.46, "one-shot HSE06": 2.75}], "agreement": {"margin": 0.05, "one-shot HSE06 against r²SCAN+rVV10": {"on_each_member's_sign": {"agree": 3, "disagree": 0}, "on_each_pair's_order": {"agree": 3, "disagree": 0}, "mean_difference": 1.24, "mean_absolute_difference_as_percent_of_the_mean_size": 76.7, "mean_absolute_difference_in_changes_between_members_as_percent_of_their_mean_size": 28.6}}}, {"quantity": "the crystal's ionisation energy through the film's faces, as their mean, in eV", "methods_and_checks": ["Single points, in VASP unless another code is named, on r²SCAN+rVV10 structures that the learned potential PET-MAD searched, at 0 K with static nuclei. One-shot HSE06 is HSE06's energy and levels on r²SCAN+rVV10's orbitals, without self-consistency. The crystals' ionisation energies in HSE06, one-shot or self-consistent, against 9 from photoemission on oxides and GaN: 7% off on average (our mark is 10%), and 3 are too large in size; the changes between them are 71% off (mark 50%), and 24 of 27 go the right way. This missed our marks. A search with twice the effort, from another seed, found a lower form, by over 0.02 J/m², in 3 of 34 films with an ending or moved ions that keep their phase. The largest gain was 0.09 J/m², or 8% of their mean surface energy. The records give the forms so found, but a film with no such start may have missed as much. With hydrogen on the faces, the levels depend on which of several nearly tied arrangements is lowest. In 33 of our first 94 watered films with several forms, those within 0.1 eV of each other differed by over 0.5 eV in the vacuum's step, and by up to 1.9 eV, or 30% of an ionisation energy. One-shot gaps are wider than self-consistent ones by 10% in TiO2, 32% in CeO2, and within 5% of them in our other compounds that had both."], "members": [{"member": "2 × (H2O taken up) on each face", "r²SCAN+rVV10": 5.17, "one-shot HSE06": 6.18}, {"member": "4 × (H2O taken up) on each face", "r²SCAN+rVV10": 5.83, "one-shot HSE06": 6.84}, {"member": "2 × (HF taken up) on each face", "r²SCAN+rVV10": 4.3, "one-shot HSE06": 5.31}], "agreement": {"margin": 0.05, "one-shot HSE06 against r²SCAN+rVV10": {"on_each_member's_sign": {"agree": 3, "disagree": 0}, "on_each_pair's_order": {"agree": 3, "disagree": 0}, "mean_difference": 1.01, "mean_absolute_difference_as_percent_of_the_mean_size": 19.8, "mean_absolute_difference_in_changes_between_members_as_percent_of_their_mean_size": 0.0}}}, {"quantity": "the energy of the change from the bare film, against free H2O at 0 K, in eV for each (H2O taken up)", "methods_and_checks": ["Single points, in VASP unless another code is named, on r²SCAN+rVV10 structures that the learned potential PET-MAD searched, at 0 K with static nuclei. One-shot HSE06 is HSE06's energy and levels on r²SCAN+rVV10's orbitals, without self-consistency. r²SCAN+rVV10's adsorption energies of water, with no vibrations, against 10 heats measured on oxides' powders: 39% off on average (our mark is 25%), and 10 are too large in size; the changes between them are 59% off (mark 50%), and 26 of 33 go the right way. This missed our marks. r²SCAN+rVV10's adsorption energies of water and ammonia, with no vibrations, against 6 from thermal desorption off single faces of TiO2 and MgO: 24% off on average (our mark is 25%), and 5 are too large in size; the changes between them are 40% off (mark 50%), and 6 of 6 go the right way. This met our marks. r²SCAN+rVV10's surface energies with water, against 7 measured on powders: 62% off on average (our mark is 25%), and 0 are too large in size; the changes between them are 92% off (mark 50%), and 13 of 17 go the right way. This missed our marks. A search with twice the effort, from another seed, found a lower form, by over 0.02 J/m², in 3 of 34 films with an ending or moved ions that keep their phase. The largest gain was 0.09 J/m², or 8% of their mean surface energy. The records give the forms so found, but a film with no such start may have missed as much."], "members": [{"member": "2 × (H2O taken up) on each face", "r²SCAN+rVV10": -0.793, "r²SCAN": -0.666, "PBEsol": -0.693, "LDA": -1.044, "one-shot HSE06": -0.479}, {"member": "4 × (H2O taken up) on each face", "r²SCAN+rVV10": -0.927, "r²SCAN": -0.783, "PBEsol": -0.782, "LDA": -1.187, "one-shot HSE06": -0.59}], "agreement": {"margin": 0.03, "all methods": {"on_each_member's_sign": {"agree": 2, "disagree": 0}, "on_each_pair's_order": {"agree": 1, "disagree": 0}}, "r²SCAN against r²SCAN+rVV10": {"on_each_member's_sign": {"agree": 2, "disagree": 0}, "on_each_pair's_order": {"agree": 1, "disagree": 0}, "mean_difference": 0.136, "mean_absolute_difference_as_percent_of_the_mean_size": 15.8, "mean_absolute_difference_in_changes_between_members_as_percent_of_their_mean_size": 12.7}, "PBEsol against r²SCAN+rVV10": {"on_each_member's_sign": {"agree": 2, "disagree": 0}, "on_each_pair's_order": {"agree": 1, "disagree": 0}, "mean_difference": 0.123, "mean_absolute_difference_as_percent_of_the_mean_size": 14.2, "mean_absolute_difference_in_changes_between_members_as_percent_of_their_mean_size": 33.6}, "LDA against r²SCAN+rVV10": {"on_each_member's_sign": {"agree": 2, "disagree": 0}, "on_each_pair's_order": {"agree": 1, "disagree": 0}, "mean_difference": -0.256, "mean_absolute_difference_as_percent_of_the_mean_size": 29.7, "mean_absolute_difference_in_changes_between_members_as_percent_of_their_mean_size": 6.7}, "one-shot HSE06 against r²SCAN+rVV10": {"on_each_member's_sign": {"agree": 2, "disagree": 0}, "on_each_pair's_order": {"agree": 1, "disagree": 0}, "mean_difference": 0.326, "mean_absolute_difference_as_percent_of_the_mean_size": 37.8, "mean_absolute_difference_in_changes_between_members_as_percent_of_their_mean_size": 17.2}}}, {"quantity": "the mean surface stress, in N/m", "methods_and_checks": ["Single points, in VASP unless another code is named, on r²SCAN+rVV10 structures that the learned potential PET-MAD searched, at 0 K with static nuclei. One-shot HSE06 is HSE06's energy and levels on r²SCAN+rVV10's orbitals, without self-consistency. It hasn't been checked against measurements. A search with twice the effort, from another seed, found a lower form, by over 0.02 J/m², in 3 of 34 films with an ending or moved ions that keep their phase. The largest gain was 0.09 J/m², or 8% of their mean surface energy. The records give the forms so found, but a film with no such start may have missed as much."], "members": [{"member": "2 × (H2O taken up) on each face", "r²SCAN+rVV10": 1.77}, {"member": "4 × (H2O taken up) on each face", "r²SCAN+rVV10": -0.11}, {"member": "2 × (HF taken up) on each face", "r²SCAN+rVV10": 0.8}]}]}